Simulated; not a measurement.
{"formula": "Y6Sb3PSe2", "space_group": "C2/m", "property": "plasma frequency and Fermi velocity", "method": {"name": "r²SCAN+rVV10", "program": "The DFT code and BoltzTraP2 26.3.1", "known_error": "In our tests on 28 metals, its plasma frequencies missed the measured ones by 13% in the median and were mostly too high, most of all in the magnets Fe and FeSn, at 1.7 and 2.6 times the measured."}, "notes": ["BoltzTraP2 interpolated the bands from 481 irreducible k-points. The sums over the Fermi surface are at 300 K, without spin–orbit coupling. The plasma frequency is Drude's, unscreened. All electrons are taken to have one mean free path λ, which isn't calculated. Correlations that make electrons heavier are left out."], "structure": {"cell": {"a": 18.358, "b": 4.201, "c": 8.431, "beta": 103.29}, "sites": [["Y", "4i", 0.1578, 0, 0.584], ["Y", "4i", 0.1673, 0, 0.0792], ["Y", "4i", 0.4998, 0, 0.2688], ["Sb", "2a", 0, 0, 0], ["Sb", "4i", 0.33, 0, 0.6656], ["P", "2c", 0, 0, 0.5], ["Se", "4i", 0.3333, 0, 0.1653]], "relaxed_in": "r²SCAN+rVV10", "starting_structure": "a calculated one from the Alexandria database"}, "values": {"plasma_frequency_eV": 3.72, "rms_fermi_velocity_1e5_m_per_s": 6.89, "resistivity_times_mean_free_path_1e-16_ohm_m2": 25.2, "lowest_plasma_frequency_eV": 3.59, "highest_plasma_frequency_eV": 3.84, "resistivity_times_mean_free_path_along_best_axis_1e-16_ohm_m2": 23.6, "resistivity_times_mean_free_path_along_worst_axis_1e-16_ohm_m2": 27.2}, "ground_state": {"method": "r²SCAN+rVV10", "program": "dft", "energy_above_hull_meV_per_atom": 35, "magnetic_order": "none"}, "notes_on_the_results": {"notes": ["The plasma frequency is 3.84 eV along b, 3.74 at 15° from the normal to the bc plane and 3.59 at 15° from c, with a root mean square of 3.72. On their own k-mesh, these sums have 0.29 states per eV and atom at the Fermi level.", "The resistivity times λ is 23.6 × 10⁻¹⁶ Ω m² along b, 25.2 at 14° from [101] and 27.2 at 27° from [10−1], with a harmonic mean of 25.2."]}, "run_times": {"this_property": ["r²SCAN+rVV10 single point with band energies, 5 runs (12 atoms, 160 k-points): from 17 s (bands at 80 k-points) to 32 s (bands at 481 k-points) on 16 vCPUs (AMD EPYC), summing to 2.1 min.", "BoltzTraP2, band interpolation and Boltzmann transport, 3 runs (12 atoms, 3 bands): from 2 s (80 irreducible k-points) to 3 s (481 irreducible k-points) on 4 vCPUs (AMD EPYC), summing to 8 s.", "Together these used 34 vCPU-minutes."]}}